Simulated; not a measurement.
{"formula": "Mg2SiO4", "space_group": "Imma", "property": "point defect", "of": {"defect": "interstitial Mg"}, "method": {"name": "HSE06 supercell at one k-point, with the atoms held where r²SCAN left them after a search in PBEsol, and corrected for its size", "program": "VASP 6.6.1, with our DFT code for the band gap and the permittivities, and pydefect 0.10.1 for the correction", "known_error": "This sort of defect wasn't checked systematically, but donors' levels deeper than 0.1 eV were 0.3 eV from measured ones on average, and anion vacancies' 0.5 eV."}, "notes": ["Charges from +2 to 0 were calculated, in a supercell of 112 atoms whose images lie 10.0 Å apart. There, at one mean-value k-point, away from Γ, VASP relaxed seven defect structures with PBEsol, and then, with r²SCAN, the best at each charge that the defect held. A relaxation stops, often at its first step in the second functional, once it is predicted to gain under 4 meV more in the first or 8 meV in the second, and that gain is counted. One that runs out of steps may have up to 50 meV left. The size correction (after Kumagai and Oba) uses a static permittivity of 7.4 to 7.9 by axis.", "Only its likeliest places were calculated, so a lower one may have been missed. Only the nearest neighbours are listed, so longer bonds may be left out.", "The remaining notes are on the crystal's structure and ground state.", "The measured crystal that matches it was made under high pressure, and may be only metastable at normal pressure.", "A real form can lie above another if it is made at high pressure or temperature. DFT can also misrank two forms, as r²SCAN puts rutile above anatase, and hcp Co above bcc.", "The gap in r²SCAN is typically 20 to 30% too narrow, by our tests."], "caution": "Some of these results are doubtful; see the notes after them.", "structure": {"cell": {"a": 5.7, "b": 11.439, "c": 8.248}, "sites": [["Mg", "4a", 0, 0, 0], ["Mg", "4e", 0, 0.25, 0.0289], ["Mg", "8g", 0.25, 0.6275, 0.25], ["Si", "8h", 0, 0.1198, 0.3831], ["O", "4e", 0, 0.25, 0.2828], ["O", "4e", 0, 0.25, 0.7826], ["O", "8h", 0, 0.0098, 0.2553], ["O", "16j", 0.239, 0.1227, 0.4926]], "relaxed_in": "r²SCAN", "starting_structure": "a measured one from the Crystallography Open Database"}, "values": {"host_band_gap_eV": 6.63, "stable_charges": [2, 0], "further_charges_may_be_stable": true, "transition_levels": [{"charges": "+2/0", "above_valence_band_eV": 5.28, "below_conduction_band_eV": 1.35}]}, "ground_state": {"method": "r²SCAN", "program": "our DFT code", "energy_above_hull_meV_per_atom": 38, "magnetic_order": "none"}, "notes_on_the_results": {"notes": ["VASP then ran HSE06 on three of the defect's structures and on the perfect cell, with the atoms held. Those are the states that were stable in r²SCAN or might become so, and the hybrid hasn't tested any other charge. The valence-band top is the perfect cell's highest level, moved by r²SCAN's step from its k-point to the true top, and the gap of 6.6 eV is HSE06's by our DFT code.", "As the Fermi level rises through the gap, the defect's charge goes from +2 to 0. (+2/0) lies 5.28 eV above the valence-band top and 1.35 eV below the conduction-band bottom. It takes more than one electron at once (negative U), and there the charge +1 lies 0.30 eV higher. No negative state was found to be stable in the gap.", "Counting from the valence-band top, the study from r²SCAN's energies, in the same gap, has (+2/0) at 5.30 eV.", "At a charge of +2, it has 5 O at 1.82 to 2.03 Å. At a charge of 0, it has 5 O at 1.88 to 2.17 Å.", "No run was made at a negative charge, since the search stops where PBEsol shows no level of the defect's own for more electrons, so such a state isn't ruled out.", "HSE06 often makes so wide a gap too narrow, by a few tenths of an eV or, in the widest, by over 2 eV, so levels may lie further from one edge or both than is given, and one just inside the true gap may be missed.", "The remaining notes are on the crystal's structure and ground state.", "The crystal lies 38 meV per atom above another structure of this formula, a measured one (COD 9014297) in space group Pnma."]}, "run_times": {"this_property": ["Our DFT code, r²SCAN single point (28 atoms, 32 k-points): 9 s on 4 vCPUs (Intel Xeon 6975P-C).", "Our DFT code, HSE06 single point (28 atoms, 32 k-points): 71 s on 16 vCPUs (AMD EPYC).", "Our DFT code, r²SCAN single point with band energies (28 atoms, 75 k-points, bands at 4 k-points): 12 s on 4 vCPUs (Intel Xeon 6975P-C).", "Our DFT code, r²SCAN DFPT Γ-point phonons, permittivity and Born charges with their ground state (28 atoms, 32 k-points, further k-points of its own for the field's response): 82 s on 4 vCPUs (AMD EPYC 9R05).", "pydefect, finite-size charge corrections, 9 runs: 2 to 3 s each on 4 vCPUs (Intel Xeon), summing to 19 s.", "Its runs, timed or not, include those on the perfect crystal, and the semilocal search for the defect's structures."]}}